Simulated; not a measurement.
{"formula": "SrCaCu2H6", "space_group": "C2/c", "property": "band gap", "method": {"name": "HSE06, without phonons or spin–orbit coupling, but for the values that name the coupling", "program": "dft", "known_error": "In our tests on 80 compounds of Cu or Ag, HSE06 missed the measured gap by 0.35 eV on average, and was usually too narrow."}, "notes": ["Coordinates of k are in the reciprocal axes of the conventional cell."], "structure": {"cell": {"a": 8.829, "b": 9.783, "c": 5.801, "beta": 105.58}, "sites": [["Sr", "4e", 0, 0.1645, 0.25], ["Ca", "4e", 0, 0.5993, 0.25], ["Cu", "8f", 0.2255, 0.0926, 0.7867], ["H", "8f", 0.0868, 0.3934, 0.139], ["H", "8f", 0.1465, 0.2302, 0.6654], ["H", "8f", 0.1851, 0.0183, 0.0323]], "relaxed_in": "r²SCAN", "starting_structure": "a calculated one from the Alexandria database"}, "values": {"band_gap_eV": 2.01, "gap_type": "indirect", "valence_top_at": "Γ", "conduction_bottom_at": "zone-boundary point k = (0, 1, 0)", "least_direct_gap_eV": 2.17, "least_direct_gap_at": "zone-boundary point k = (0, 1, 0)", "band_gap_with_spin_orbit_eV": 2.01}, "ground_state": {"method": "r²SCAN", "program": "dft", "energy_above_hull_meV_per_atom": 62, "band_gap_eV": 1.13, "magnetic_order": "none"}, "notes_on_the_results": {"notes": ["Spin–orbit coupling doesn't change the gap in r²SCAN on this structure, and so is taken not to change HSE06's."]}, "run_times": {"this_property": ["HSE06 single point with band energies (20 atoms, 75 k-points, bands at 2 k-points): 23 s on 16 vCPUs (AMD EPYC).", "r²SCAN+SOC single point with band energies (20 atoms, 40 k-points, with a search for the band edges over many further k-points): 18 s on 16 vCPUs (Intel Xeon).", "Together these used 11 vCPU-minutes.", "Of these, the runs added for a study of the band edges with spin–orbit coupling (methods run: r²SCAN+SOC) used 4.8 vCPU-minutes.", "A calculation may also rest on runs that weren't added for it."]}}